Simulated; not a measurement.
{"formula": "Li3NiCoMnO6", "space_group": "C2", "property": "the electronic and static permittivities, Born charges and optical vibrations at Γ", "method": {"name": "the dielectric response, starting from the crystal as relaxed in B3LYP", "program": "our DFT code", "run_in": "B3LYP", "as_run": ["Our DFT code calculated the response to a field and the vibrations at Γ by perturbation theory in B3LYP, for the relaxed crystal, in its magnetic order. The force constants come from a coarser k-mesh than usual, on which soft polar vibrations come out too soft."], "by_quantity": ["birefringence: B3LYP, of the electrons alone, at long wavelengths; in size", "refractive index: B3LYP, of the electrons alone, at long wavelengths"], "in_general": "Perturbation theory gives the electronic permittivity and, except in most magnets, the Born charges. Where it can't take the ground state's functional, another stands in. Harmonic vibrations give the ions' part. Against measurements, r²SCAN's electronic permittivity was typically 5% off (HSE06's 2%), at worst 31% high or 66% low, and the top frequency 3%. Across 120 crystals, r²SCAN's static permittivity was typically 4% off below 20, and 21% above. Our DFT code gives the electrons' response and force constants. A repeat uses VASP. Our own scripts take slopes where runs give only forces or Berry phases, impose symmetry and sum rules, find the modes, and apply Gonze and Lee's formulas.", "caveats": ["The real crystal has Ni, Co and Mn mixed on one site. This is an ordered model of it."]}, "notes": ["Our DFT code calculated the response to a field and the vibrations at Γ by perturbation theory in B3LYP, for the relaxed crystal, in its magnetic order. The force constants come from a coarser k-mesh than usual, on which soft polar vibrations come out too soft."], "structure": {"cell": {"a": 4.996, "b": 8.632, "c": 5.05, "beta": 109.41}, "sites": [["Li", "2a", 0, 0, 0], ["Li", "2a", 0, 0.3359, 0], ["Li", "2a", 0, 0.6724, 0], ["Ni", "2b", 0, 0.1684, 0.5], ["Co", "2b", 0, 0.8349, 0.5], ["Mn", "2b", 0, 0.5013, 0.5], ["O", "4c", 0.2202, 0.6662, 0.7238], ["O", "4c", 0.2464, 0.4921, 0.2803], ["O", "4c", 0.2493, 0.3463, 0.722]], "relaxed_in": "B3LYP", "starting_structure": "a calculated one from the Materials Project"}, "values": {"electronic_permittivity": 4.92, "static_permittivity": 20.1, "refractive_index": 2.219, "birefringence": 0.495, "lowest_optical_vibration_at_Γ_in_cm⁻¹": 155, "highest_vibration_at_Γ_without_the_longitudinal_shift_in_cm⁻¹": 617, "highest_vibration_at_Γ_with_the_longitudinal_shift_in_cm⁻¹": 688}, "notes_on_the_results": {"notes": ["Electronic permittivity ε∞, with the ions held: 5.59 along b, and from 3.54 to 5.64 in the plane of a and c, with a mean of 4.92. Well below the gap and above the vibrations, the mean gives a refractive index of 2.219, and the birefringence is 0.495.", "Born charges in e, as means over directions, with their range over an element's sites: Li +1.31, Ni +1.90, Co +2.34, Mn +3.99, O −2.05 to −2.01.", "Static permittivity, with the ions free and the cell held: 21.6 along b, and from 12.5 to 26.1 in the plane of a and c, with a mean of 20.1. Of the 15.2 that the ions add to the mean, 4.55 comes from the vibration at 155 cm⁻¹ (kinetic energy 84% Li) and 3.06 from that at 184 cm⁻¹ (92% Li). The polar vibrations' mean frequency, weighted by what each adds and taken over inverse squares, is 210 cm⁻¹.", "Optical vibrations at Γ, without the longitudinal shift, run from 155 to 617 cm⁻¹, and number 33. The lowest one's kinetic energy is 84% Li, and the highest one's 100% O. With the field that a long polar wave brings, the highest frequency in any direction is 688 cm⁻¹, and that vibration's kinetic energy is 64% O and 18% Mn."]}, "run_times": {"this_calculation": ["Our DFT code, B3LYP DFPT Γ-point phonons with their ground state (24 atoms, 18 k-points, spin-polarised): 2.2 h on 16 vCPUs (AMD EPYC).", "Our DFT code, B3LYP single point (24 atoms, 18 k-points, spin-polarised): 29 s on 16 vCPUs (AMD EPYC).", "Our DFT code, B3LYP DFPT permittivity and Born charges with their ground state (24 atoms, 18 k-points, spin-polarised): 13 min on 16 vCPUs (AMD EPYC).", "Together these used 38 vCPU-hours."]}}